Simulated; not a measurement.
{"formula": "NaAlW2O8", "space_group": "C2/c", "property": "phonon spectrum", "method": {"name": "harmonic phonons by finite displacements in r²SCAN", "program": "The DFT code for the forces and phonopy 4.13 for the dynamical matrices, with our own scripts for the force constants, their interpolation and the sums", "known_error": "In our tests of r²SCAN on insulators without moments, the highest optical frequency at Γ, without any longitudinal shift, was typically 1.3% from the measured one (91 crystals) and the entropy at 298 K 1.2% (62), with nine in ten within about 6 and 4%, but one soft polar mode was 30% too low. Those tests had phonopy's usual interpolation, and not this one, which hasn't been tested against measurement. It's least sure for the softest sound waves, which it can make too stiff or too soft, and so for the displacements, above all in layers, chains or molecules."}, "notes": ["The force constants are from frozen waves at 6 distinct wavevectors, on a superlattice that is at least 10 Å across. One further wave was calculated apart, and the interpolation doesn't use it.", "The LO–TO splitting is from Born charges and ε∞ found by perturbation theory with r²SCAN.", "The optical frequencies at Γ are without the shift of the longitudinal modes.", "The sums over the modes are given whether or not the crystal survives to each temperature, and leave out anharmonicity and thermal expansion.", "An instability between the calculated wavevectors could be missed, as could a weak one to a uniform strain.", "The Debye temperature is that of a Debye spectrum with the same mean frequency, and can lie far from the usual one, which rests on the sound waves.", "Wavevectors q are in the reciprocal axes of the conventional cell.", "The values leave out spin–orbit coupling.", "The remaining notes are on the crystal's structure and ground state.", "In a wide-gap oxide of Ti, V, Nb, Ta, Mo or W, the gap in r²SCAN is typically 0 to 15% below the measured edge of absorption, by our tests."], "caution": "The crystal's structure or ground state is in some doubt; see the notes after the results.", "structure": {"cell": {"a": 9.676, "b": 5.272, "c": 13.154, "beta": 90.87}, "sites": [["Na", "4e", 0, 0.0805, 0.25], ["Al", "4a", 0, 0, 0], ["W", "8f", 0.1735, 0.4658, 0.6218], ["O", "8f", 0.0724, 0.1789, 0.6136], ["O", "8f", 0.0918, 0.2975, 0.0468], ["O", "8f", 0.1531, 0.0819, 0.4209], ["O", "8f", 0.173, 0.4188, 0.2458]], "relaxed_in": "r²SCAN", "starting_structure": "a calculated one from the Materials Cloud three-dimensional crystals database, as copied in the data set Massive Atomic Diversity"}, "values": {"has_imaginary_modes": false, "highest_frequency_cm-1": 1035, "optical_frequencies_at_gamma_cm-1": [34, 42, 50, 62, 69, 81, 82, 103, 109, 119, 124, 124, 134, 153, 162, 164, 167, 172, 178, 179, 184, 184, 214, 215, 229, 238, 248, 272, 275, 304, 308, 317, 335, 343, 343, 350, 352, 355, 358, 381, 388, 391, 391, 391, 395, 396, 402, 426, 430, 462, 464, 508, 561, 791, 792, 825, 827, 833, 833, 881, 882, 895, 931, 934, 971, 1015, 1022, 1023, 1024], "highest_longitudinal_frequency_at_gamma_cm-1": 1035, "frequencies_at_zone_boundary_cm-1": {"q = (0, 0, 1/2)": [24, 24, 28, 28, 34, 34, 70, 70, 81, 81, 108, 108, 120, 120, 126, 126, 155, 155, 175, 175, 177, 177, 179, 179, 196, 196, 224, 224, 245, 245, 276, 276, 304, 304, 327, 327, 345, 345, 349, 349, 357, 357, 385, 385, 391, 391, 394, 394, 400, 400, 427, 427, 464, 464, 562, 562, 792, 792, 826, 826, 833, 833, 882, 882, 933, 933, 972, 972, 1022, 1022, 1024, 1024], "q = (1/2, 1/2, 0)": [39, 51, 63, 66, 75, 78, 84, 92, 94, 118, 119, 123, 125, 132, 136, 146, 154, 170, 176, 176, 187, 191, 194, 211, 212, 215, 238, 251, 257, 271, 277, 279, 286, 293, 304, 304, 315, 322, 334, 335, 343, 348, 359, 371, 374, 383, 391, 401, 427, 428, 443, 452, 460, 489, 502, 513, 798, 823, 829, 863, 874, 878, 896, 898, 908, 917, 950, 983, 1007, 1010, 1014, 1028], "q = (1/2, 1/2, 1/2)": [49, 50, 55, 72, 73, 75, 85, 87, 97, 115, 120, 122, 125, 126, 145, 149, 149, 171, 175, 182, 186, 190, 193, 208, 211, 226, 227, 251, 256, 271, 278, 282, 287, 294, 302, 303, 316, 322, 335, 336, 342, 343, 367, 370, 371, 383, 391, 400, 427, 429, 438, 456, 461, 491, 501, 510, 798, 823, 829, 864, 872, 878, 894, 904, 908, 913, 950, 983, 1007, 1009, 1014, 1028], "q = (1, 0, 1/2)": [57, 57, 68, 68, 83, 83, 89, 89, 99, 99, 112, 112, 127, 127, 157, 157, 169, 169, 187, 187, 193, 193, 209, 209, 222, 222, 231, 231, 254, 254, 283, 283, 295, 295, 308, 308, 310, 310, 332, 332, 342, 342, 360, 360, 386, 386, 398, 398, 427, 427, 432, 432, 480, 480, 503, 503, 810, 810, 848, 848, 886, 886, 892, 892, 910, 910, 984, 984, 1010, 1010, 1012, 1012], "q = (1, 0, 0)": [57, 59, 65, 76, 76, 84, 84, 91, 97, 101, 107, 124, 126, 126, 141, 166, 170, 177, 182, 189, 191, 196, 206, 215, 218, 223, 227, 241, 243, 259, 282, 287, 290, 293, 304, 305, 311, 314, 330, 334, 339, 347, 357, 371, 377, 389, 397, 401, 424, 424, 429, 440, 466, 486, 505, 507, 809, 812, 847, 850, 878, 887, 894, 900, 900, 915, 980, 988, 1008, 1010, 1011, 1013]}, "dispersion_cm-1": {"(ζ, 0, 0)": {"ζ = 0": [0, 0, 0, 34, 43, 50, 62, 69, 81, 82, 103, 109, 124, 124, 127, 134, 154, 162, 166, 167, 172, 178, 179, 184, 184, 214, 216, 229, 238, 248, 272, 275, 304, 308, 317, 335, 343, 343, 352, 355, 358, 365, 381, 390, 391, 391, 395, 396, 402, 423, 426, 430, 464, 502, 510, 561, 791, 793, 827, 833, 833, 849, 881, 893, 931, 934, 971, 981, 1015, 1022, 1023, 1024], "ζ = 1/2*": [37, 40, 41, 60, 75, 79, 79, 89, 98, 100, 109, 111, 124, 126, 138, 140, 155, 160, 169, 177, 179, 180, 191, 195, 201, 216, 230, 241, 243, 252, 276, 277, 294, 296, 313, 321, 332, 333, 345, 346, 349, 354, 375, 379, 387, 390, 395, 398, 415, 420, 429, 435, 470, 494, 508, 526, 806, 807, 838, 848, 849, 858, 887, 895, 921, 922, 981, 987, 1006, 1009, 1020, 1021], "ζ = 1": [57, 59, 65, 76, 76, 84, 84, 91, 97, 101, 107, 124, 126, 126, 141, 166, 170, 177, 182, 189, 191, 196, 206, 215, 218, 223, 227, 241, 243, 259, 282, 287, 290, 293, 304, 305, 311, 314, 330, 334, 339, 347, 357, 371, 377, 389, 397, 401, 424, 424, 429, 440, 466, 486, 505, 507, 809, 812, 847, 850, 878, 887, 894, 900, 900, 915, 980, 988, 1008, 1010, 1011, 1013]}, "(0, ζ, 0)": {"ζ = 0": [0, 0, 0, 36, 42, 51, 62, 69, 81, 82, 103, 109, 119, 124, 124, 134, 153, 163, 164, 167, 172, 179, 179, 184, 188, 214, 215, 229, 238, 248, 274, 275, 304, 308, 317, 335, 343, 347, 349, 352, 355, 359, 383, 388, 391, 391, 395, 396, 402, 426, 430, 440, 462, 502, 508, 564, 791, 793, 825, 833, 833, 847, 882, 895, 931, 933, 957, 971, 1015, 1023, 1024, 1035], "ζ = 1/2*": [54, 56, 66, 78, 80, 88, 93, 98, 102, 103, 106, 119, 123, 132, 145, 147, 158, 170, 175, 176, 186, 188, 196, 202, 211, 215, 218, 234, 263, 264, 276, 286, 289, 302, 309, 313, 320, 325, 331, 335, 351, 353, 362, 363, 371, 374, 396, 402, 424, 439, 443, 448, 473, 486, 492, 507, 817, 820, 837, 840, 867, 887, 890, 904, 907, 913, 969, 969, 1003, 1005, 1022, 1026], "ζ = 1": [57, 59, 65, 76, 76, 84, 84, 91, 97, 101, 107, 124, 126, 126, 141, 166, 170, 177, 182, 189, 191, 196, 206, 215, 218, 223, 227, 241, 243, 259, 282, 287, 290, 293, 304, 305, 311, 314, 330, 334, 339, 347, 357, 371, 377, 389, 397, 401, 424, 424, 429, 440, 466, 486, 505, 507, 809, 812, 847, 850, 878, 887, 894, 900, 900, 915, 980, 988, 1008, 1010, 1011, 1013]}, "(0, 0, ζ)": {"ζ = 0": [0, 0, 0, 34, 46, 50, 62, 69, 81, 82, 103, 109, 121, 124, 124, 134, 153, 162, 167, 172, 173, 178, 179, 184, 184, 214, 215, 229, 240, 248, 272, 279, 304, 309, 317, 335, 343, 343, 350, 352, 355, 358, 381, 390, 391, 391, 391, 395, 396, 402, 426, 430, 464, 464, 561, 563, 791, 793, 825, 827, 833, 833, 881, 882, 931, 934, 971, 973, 1022, 1023, 1023, 1024], "ζ = 1/4*": [12, 15, 18, 31, 40, 45, 66, 70, 81, 82, 105, 109, 120, 123, 124, 131, 154, 159, 171, 174, 175, 178, 179, 181, 188, 207, 220, 227, 241, 247, 273, 278, 303, 307, 320, 333, 343, 344, 351, 352, 353, 359, 382, 388, 391, 391, 392, 395, 397, 401, 426, 429, 464, 464, 562, 563, 791, 792, 825, 827, 833, 833, 881, 882, 932, 934, 971, 972, 1022, 1023, 1024, 1024], "ζ = 1/2": [24, 24, 28, 28, 34, 34, 70, 70, 81, 81, 108, 108, 120, 120, 126, 126, 155, 155, 175, 175, 177, 177, 179, 179, 196, 196, 224, 224, 245, 245, 276, 276, 304, 304, 327, 327, 345, 345, 349, 349, 357, 357, 385, 385, 391, 391, 394, 394, 400, 400, 427, 427, 464, 464, 562, 562, 792, 792, 826, 826, 833, 833, 882, 882, 933, 933, 972, 972, 1022, 1022, 1024, 1024]}}, "density_of_states": {"bin_width_cm-1": 100, "percent_of_modes": [12, 20, 14, 19, 10, 2, 0, 1, 10, 6, 5]}, "mean_frequency_cm-1": 400, "mean_frequency_by_element_cm-1": {"Na": 160, "Al": 408, "W": 204, "O": 478}, "debye_temperature_of_the_mean_frequency_K": 767, "widest_gap_cm-1": 227, "branch_groups": [{"branches": 56, "range_cm-1": [0, 564], "kinetic_energy_percent": {"O": 59, "W": 19, "Na": 11, "Al": 11}}, {"branches": 10, "range_cm-1": [791, 934], "kinetic_energy_percent": {"O": 90}}, {"branches": 6, "range_cm-1": [950, 1035], "kinetic_energy_percent": {"O": 96}}], "zero_point_energy_meV_per_atom": 74.4, "vibrational_free_energy_meV_per_atom": {"50 K": 74, "100 K": 72, "200 K": 61, "298 K": 43, "600 K": -47, "1000 K": -219}, "vibrational_entropy_J_per_K_mol_atoms": {"50 K": 2.1, "100 K": 6.2, "200 K": 14.4, "298 K": 20.9, "600 K": 35.3, "1000 K": 47.2}, "isochoric_heat_capacity_J_per_K_mol_atoms": {"50 K": 3.8, "100 K": 8.6, "200 K": 14.8, "298 K": 18.1, "600 K": 22.4, "1000 K": 23.9}, "isochoric_specific_heat_at_298_K_J_per_g_K": 0.399, "mean_on_site_force_constant_N_per_m": {"Na": 39, "Al": 289, "W": 1087, "O": 307}, "rms_displacement_along_one_axis_at_298_K_Å": {"Na": 0.141, "Al": 0.084, "W": 0.084, "O": 0.117}, "rms_displacement_along_one_axis_at_0_K_Å": {"Na": 0.072, "Al": 0.045, "W": 0.031, "O": 0.062}, "rms_displacement_by_axis_at_298_K_Å": {"Na": {"a": 0.161, "b": 0.126, "c": 0.132}, "Al": {"a": 0.073, "b": 0.082, "c": 0.097}, "W": {"a": 0.074, "b": 0.08, "c": 0.096}, "O": {"a": 0.115, "b": 0.113, "c": 0.124}}}, "ground_state": {"method": "r²SCAN", "program": "dft", "energy_above_hull_meV_per_atom": 20, "magnetic_order": "none"}, "notes_on_the_results": {"notes": ["For the interpolation, each force constant, apart from the dipoles' part, which is summed by Ewald's method, is shared among its pair's periodic images, with weights that fall as the seventh power of their distance, and the shares are then adjusted to meet Born and Huang's conditions of rotational invariance and zero stress. That leaves the modes at the superlattice's own wavevectors as they were calculated.", "Calculated apart, the lowest mode is 24 cm⁻¹ at q = (1/3, 0, 1/3), where the interpolation gives 23.", "The zone's boundary is listed only where a wave doubles the cell. The softest mode there has 70% of its kinetic energy on W and 23% on O, and moves the atoms mostly along a.", "The dispersion's lines are in the reciprocal axes of the conventional cell, and run from Γ up to the wave that doubles the primitive cell. A point with * is interpolated, which is least sure for the lowest branches, and can make a real mode imaginary, or an imaginary one real. At ζ = 0 the longitudinal modes have their shift for that direction.", "The remaining notes are on the crystal's structure and ground state.", "The crystal lies 20 meV per atom above another structure of this formula, one built by analogy with a form of NaGaW₂O₈, in space group P2/c."]}, "run_times": {"this_property": ["r²SCAN single point, 190 runs: from 12 s (24 atoms, 64 k-points) to 70 s (144 atoms, 6 k-points) on 16 vCPUs, summing to 99 min.", "r²SCAN single point (24 atoms, 36 k-points): 15 s on 4 vCPUs (AMD EPYC).", "r²SCAN DFPT permittivity and Born charges with their ground state (24 atoms, 30 k-points, further k-points of its own for the field's response): 18 s on 16 vCPUs (AMD EPYC).", "phonopy, phonon spectrum and thermal properties from given force constants (24 atoms): 11 s on 4 vCPUs (AMD EPYC).", "phonopy, phonon spectrum and thermal properties from given force constants (24 atoms): 69 s on 1 vCPU (Intel Xeon).", "phonopy, phonon density of states from given force constants (24 atoms): 26 s on 1 vCPU (Intel Xeon).", "phonopy, phonon dispersion from given force constants (24 atoms): 1 s on 1 vCPU (Intel Xeon).", "Together these used 26 vCPU-hours."]}}